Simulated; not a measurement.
{"formula": "Sr3Br5Cl", "space_group": "P2/m", "property": "refractive index and optical absorption", "method": {"name": "r²SCAN+rVV10 by independent particles, moved to HSE06's gap, without excitons, local fields, phonons or spin–orbit coupling", "program": "dft", "known_error": "In our tests on 54 crystals with direct gaps over 1.2 eV, it missed the refractive index measured below the gap by 3% on average, while Abbe numbers were about a quarter too high, and absorption near the edge was often only half the measured."}, "notes": ["The onsets rest on HSE06's gap, which is too narrow in such halides, and leave out excitons, which lower a real edge and so take back part of that error. In our tests on five, that gap lay from 1.5 eV under the measured edge of absorption to 0.3 above it.", "The remaining notes are on the crystal's structure and ground state.", "The gap of a halide in r²SCAN+rVV10 is typically 25 to 35% too narrow, by our tests."], "caution": "Some of these results are doubtful; see the notes after them.", "structure": {"cell": {"a": 6.809, "b": 4.602, "c": 20.986, "beta": 91.42}, "sites": [["Sr", "1a", 0, 0, 0], ["Sr", "1h", 0.5, 0.5, 0.5], ["Sr", "2m", 0.018, 0, 0.6661], ["Sr", "2n", 0.4852, 0.5, 0.8286], ["Br", "2m", 0.2516, 0, 0.8834], ["Br", "2m", 0.3025, 0, 0.235], ["Br", "2m", 0.3838, 0, 0.586], ["Br", "2n", 0.1273, 0.5, 0.4178], ["Br", "2n", 0.2436, 0.5, 0.0544], ["Cl", "2n", 0.1867, 0.5, 0.7303]], "relaxed_in": "r²SCAN+rVV10", "starting_structure": "a calculated one from the Alexandria database"}, "values": {"refractive_index_at_long_wavelengths": 1.7, "electronic_permittivity": 2.88, "refractive_index_at_589_nm": 1.73, "refractive_index_at_589_nm_by_polarisation": {"at 34° from a": 1.71, "at 33° from c": 1.72, "along b": 1.74}, "birefringence_at_long_wavelengths": 0.028, "birefringence_at_589_nm": 0.029, "abbe_number": 37, "onset_of_direct_absorption_at_1_per_μm_eV": 5.96, "onset_above_band_gap_eV": 0.32, "onset_of_direct_absorption_at_10_per_μm_eV": 6.71, "direct_absorption_at_589_nm_per_μm": 0, "efficiency_of_an_ideal_solar_cell_0.5_μm_thick_by_direct_absorption_percent": 0.0}, "ground_state": {"method": "r²SCAN+rVV10", "program": "dft", "energy_above_hull_meV_per_atom": 72, "magnetic_order": "none"}, "notes_on_the_results": {"notes": ["Every transition is moved up by 0.63 eV, which makes the least direct gap 5.64 eV, as in HSE06. That is also its band gap.", "The transition across r²SCAN+rVV10's least direct gap, at Γ, is weak: its Kane energy 2|p|²/m is 0.72 eV, as a mean over polarisations. The first transition at that point whose mean Kane energy is 1 eV or more lies 0.30 eV higher.", "Direct absorption that is under 1 per μm, but can still matter in a thick piece, begins at the least direct gap of 5.64 eV.", "Some polarisation reaches 1 per μm at 5.81 eV, and at 6.13 eV all of them do, a spread of 0.33 eV. The first polarisation lies at 9° from a and the last along b, 90° apart.", "Up to 13 eV, the mean ε₂, smoothed by 0.1 eV, has a peak of 5.4 at 8.1 eV.", "Spin–orbit coupling, which is left out, narrows the band gap by 0.06 eV, and may move the onsets by as much.", "The remaining notes are on the crystal's structure and ground state.", "The crystal's relaxation moved far from the starting structure."]}, "run_times": {"this_property": ["HSE06 single point with band energies (18 atoms, 12 k-points, bands at 6 k-points): 21 s on 32 vCPUs (Intel Xeon).", "r²SCAN+rVV10 single point with independent-particle optics (18 atoms, 24 k-points, 12-point k-mesh for the optics, 213 bands, k·p interpolation between the k-points): 2.9 min on 4 vCPUs (Intel Xeon).", "r²SCAN+rVV10 single point with independent-particle optics (18 atoms, 24 k-points, 1 k-point for the optics, 89 empty bands): 96 s on 4 vCPUs (Intel Xeon).", "Together these used 29 vCPU-minutes."]}}